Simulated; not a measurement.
{"formula": "Ca3Au2Bi3", "space_group": "Cmcm", "property": "Mössbauer parameters", "of": {"nucleus": "197Au"}, "method": {"name": "r²SCAN+rVV10", "program": "dft", "known_error": "Those of linear gold(I) were 11 to 38% too small, and those of square-planar gold(III) up to 1.9 mm/s off, most of all where the measured one is near zero."}, "notes": ["Spin–orbit coupling is left out, which can move the gradients at and beside Au and Bi. In our tests it moved some heavy elements' by next to nothing, and Bi's in Bi₂Se₃ by over half.", "The line was fitted to shifts from −1.47 to +2.45 mm/s, so one outside that range may be further off."], "values": {"sites": {"Au": {"isomer_shift_mm_per_s": null, "quadrupole_splitting_mm_per_s": 1.8, "Vzz_1e21_V_per_m2": 16.7, "asymmetry": 0.35, "Vzz_axis": "at 83° to its shortest bond (to Bi)"}}}, "structure": {"cell": {"a": 4.553, "b": 11.875, "c": 16.236}, "sites": [["Ca", "4c", 0, 0.1782, 0.25], ["Ca", "8f", 0, 0.4265, 0.1048], ["Au", "8f", 0, 0.2572, 0.615], ["Bi", "4c", 0, 0.8975, 0.25], ["Bi", "8f", 0, 0.129, 0.0501]], "relaxed_in": "r²SCAN+rVV10", "starting_structure": "a calculated one from the Alexandria database"}, "ground_state": {"method": "r²SCAN+rVV10", "program": "dft", "energy_above_hull_meV_per_atom": 96, "magnetic_order": "none"}, "notes_on_the_results": {"notes": ["The parameters are for atoms at rest. Velocities are for the γ ray of 77.3 keV. The splitting has the sign of eQVzz, for the ground level's tabulated quadrupole moment Q of +547 mb (Stone, IAEA, INDC(NDS)-0833, 2021).", "At Au the isomer shift comes out as +2.84 mm/s.", "By Löwdin's projections in the DFT code, Au's d orbitals hold 9.69 electrons, and dxy + dx²−y² − (dxz + dyz)/2 − dz² is −0.03, with z along the axis of Vzz. These counts move charge from anions to cations, so they compare only between sites with like neighbours, and to about 0.03 electron. A positive imbalance makes Vzz more positive, but uneven p orbitals, which aren't counted, often outweigh it.", "The isomer shift is against a source in Pt, from the density at the nucleus by a straight line that is fitted to the measured shifts of 12 sites. It misses those by nearly a fifth of their range, so the shift isn't given as a value."]}, "run_times": {"this_property": ["r²SCAN+rVV10 single point with electric field gradients (16 atoms, 480 k-points): 4.5 min on 4 vCPUs (Intel Xeon).", "r²SCAN+rVV10 single point with electric field gradients on a coarser k-mesh as a check (16 atoms, 216 k-points): 70 s on 4 vCPUs (Intel Xeon).", "r²SCAN+rVV10 single point (16 atoms, 216 k-points): 49 s on 16 vCPUs (Intel Xeon).", "Together these used 36 vCPU-minutes."]}}